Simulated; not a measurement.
{"formula": "Ge0.733Cr0.267Te", "space_group": "R3m", "property": "random alloy", "of": {"alloy": "Ge1-xCrxTe", "x": 0.267}, "method": {"name": "r²SCAN+rVV10 on a special quasirandom cell of 60 atoms, at 0 K and without the entropy of mixing", "program": "Our DFT code, and icet 4.0 for the arrangement", "known_error": "We have no test on such alloys, and in our tests on eight alloys of two metals, the mixing energy missed the measured or fitted one by 17 meV per atom on average, and by 48 in Cu–Au."}, "notes": ["The cell's spins were started in the ferromagnetic order that was found for CrTe. No other start was tried, so a lower state may exist, and a real alloy's spins may be disordered. The mixing energy is taken from each end member's own lowest state, which for GeTe has no moments.", "In our tests on metals, r²SCAN made strong magnets' moments 14% too large on average, and gave moments to many that have no magnetic order, which can also shift a mixing energy.", "Without a U, r²SCAN's gap in a compound with moments on an open d shell can be several times too narrow, or missing.", "The distances are means over each shared site's 6 nearest atoms."], "values": {"mixing_energy_meV_per_atom": 34.2, "interaction_parameter_eV_per_shared_site": 0.349, "formation_energy_eV_per_atom": -0.092, "net_spin_moment_μB_per_atom": 0.53, "mean_sizes_of_spin_moments_in_atomic_spheres_μB": {"Cr": 3.78, "Te": 0.07}, "density_g_per_cm3": 6.36, "volume_Å3_per_atom": 25.43, "volume_above_vegards_law_percent": -2.4, "mean_nearest_neighbour_distances_Å": {"Ge–Te": 2.97, "Cr–Te": 2.88}}, "structure": {"cell": {"a": 4.142, "c": 10.269}, "sites": [[{"Ge": 0.733, "Cr": 0.267}, "3a", 0, 0, 0], ["Te", "3a", 0, 0, 0.4875]], "relaxed_in": "r²SCAN+rVV10", "starting_structure": "one between the relaxed GeTe and CrTe, both begun in the structure of GeTe, which is a calculated one from the Materials Project"}, "ground_state": {"method": "r²SCAN+rVV10", "program": "our DFT code", "energy_above_hull_meV_per_atom": 122}, "repeats": [{"of": "a random alloy's supercell", "report": ["VASP and our DFT code each calculated the alloy's cell and its end members' again in r²SCAN+rVV10, with the atoms held. The cell had fewer k-points than for its values, whose error the two codes share.", "VASP's mixing energy is 0.3 meV per atom lower, and its forces on the cell differ by up to 0.01 eV/Å.", "The cell's net moment is 32.0 μB in VASP, and 32.0 in our DFT code."], "run_times": {"this_calculation": ["Our DFT code, r²SCAN+rVV10 single point (60 atoms, 36 k-points, spin-polarised): 5.6 min on 16 vCPUs (AMD EPYC).", "Our DFT code, r²SCAN+rVV10 single point (2 atoms, 17×17×17 k-mesh, spin-polarised): 11 s on 4 vCPUs (AMD EPYC).", "Our DFT code, r²SCAN+rVV10 single point (2 atoms, 9×9×9 k-mesh): 7 s on 4 vCPUs (AMD EPYC)."]}}], "notes_on_the_results": {"notes": ["The cell has no gap in r²SCAN+rVV10, so HSE06 wasn't run.", "Among measured and predicted phases the hull is of CrGeTe3 (R-3), GeTe (R-3m) and Ge, and lies 88 meV per atom below the end members in this structure, from which the mixing energy is taken.", "The mixing energy takes the end members on the cell's own k-points, and would be 35.2 meV per atom with them on their usual meshes. In our tests on small cells of metals, the k-points left errors of up to 4 meV per atom in the mixing energy.", "The structure is the supercell's average, in GeTe's symmetry, and the atoms lie up to 0.15 Å from its sites. A learned potential took the relaxation's first steps, and DFT finished it.", "The formation energy is relative to diamond Ge, antiferromagnetic bcc Cr and trigonal Te."]}, "run_times": {"this_property": ["Our DFT code, r²SCAN+rVV10 single point, 2 runs (2 atoms): 4 s (196 k-points, spin-polarised) and 5 s (6×6×6 k-mesh) on 4 vCPUs (Intel Xeon).", "Our DFT code, r²SCAN+rVV10 relaxation, 2 runs (2 atoms): 7 s (7×7×7 k-mesh, 8 steps) and 7 s (9×9×9 k-mesh, 6 steps) on 4 vCPUs (Intel Xeon 6975P-C).", "Our DFT code, r²SCAN+rVV10 single point with band energies, 3 runs (2 atoms, 432 k-points): from 7 s (bands at 11 k-points) to 11 s (bands at 249 k-points) on 4 vCPUs, summing to 26 s.", "Our DFT code, r²SCAN+rVV10+SOC single point with band energies (2 atoms, 6×6×6 k-mesh, bands at 10 k-points): 8 s on 4 vCPUs (Intel Xeon Platinum 8259CL).", "The learned potential PET-OMat, first guess at the structure, which DFT may not use (2 atoms): 7 s on 4 vCPUs (AMD EPYC).", "Our DFT code, r²SCAN+rVV10 single point, 10 runs: from 6 s (2 atoms, 6×6×6 k-mesh, spin-polarised) to 35 s (2 atoms, 2,400 k-points) on 4 vCPUs, summing to 2.4 min.", "Our DFT code, r²SCAN+rVV10 single point, 5 runs (spin-polarised): from 6 s (8 atoms, 432 k-points, light settings) to 7.7 min (60 atoms, 80 k-points) on 16 vCPUs (AMD EPYC), summing to 8.2 min.", "Our DFT code, r²SCAN+rVV10 relaxation, 9 runs (spin-polarised): from 6 s (2 atoms, 17×17×17 k-mesh, 2 steps) to 13 min (60 atoms, 36 k-points, 6 steps) on 16 vCPUs (AMD EPYC), summing to 16 min.", "Our DFT code, r²SCAN+rVV10 relaxation, 2 runs (2 atoms, spin-polarised): 12 s (9×9×9 k-mesh, 2 steps) and 14 s (8×8×8 k-mesh, 6 steps) on 4 vCPUs (AMD EPYC).", "Our DFT code, r²SCAN+rVV10 single point with band energies, 2 runs (2 atoms, 17×17×17 k-mesh, spin-polarised): 13 s (bands at 145 k-points) and 16 s (bands at 5 k-points) on 4 vCPUs.", "The learned potential PET-OMat, relaxations of the shaken end members, with the choice of their supercell (60 atoms): 25 s on 4 vCPUs (AMD EPYC).", "icet and the learned potential PET-OMat, search for a special quasirandom structure, and its relaxation to start DFT from (60 atoms): 42 s on 4 vCPUs (AMD EPYC).", "Together these used 6.7 vCPU-hours.", "Of these, the runs added for a random alloy's supercell (methods run: r²SCAN+rVV10, a learned potential) used 6.7 vCPU-hours.", "A calculation may also rest on runs that weren't added for it.", "Its runs, timed or not, include those on its pure end members."]}}